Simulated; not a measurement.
{"formula": "La3Ga5SnO14", "space_group": "P321", "property": "quasiparticle band gap", "method": {"name": "G₀W₀ from r²SCAN, without phonons or spin–orbit coupling, but for the values that name the coupling", "program": "dft", "known_error": "In our tests on 25 oxides such as SnO₂, CaO and LaAlO₃, G₀W₀ from r²SCAN missed 12 measured band gaps by 0.4 eV on average, either way, and lay 0.3 above 13 edges of absorption."}, "notes": ["r²SCAN puts the empty f levels of La among the d levels and mixes the two, which GW on fixed orbitals can't undo. Where those states form the conduction bottom, the gap can come out too wide. In our tests on eleven such crystals, a start from HSE06 gave from 0.7 eV less to 0.5 more than one from r²SCAN, and 0.2 less in the median, where in other wide gaps it gives 0.2 to 0.5 more.", "For the gap with spin–orbit coupling, each band edge is moved as the coupling moves it in r²SCAN.", "Excitons absorb light below this gap: by some tens of meV in a covalent semiconductor, by up to several tenths of an eV in an oxide, and by 1 to 4 eV where molecular ions or separate groups, such as NO₂⁻ or VO₄³⁻, hold them.", "The DFT code gives the quasiparticle levels, and our own scripts extrapolate them in plane waves and k-points and interpolate them onto a denser mesh of k-points."], "structure": {"cell": {"a": 8.281, "c": 5.167}, "sites": [["La", "3e", 0.4279, 0, 0], ["Ga", "2d", "1/3", "2/3", 0.4697], ["Ga", "3f", 0.7558, 0, 0.5], ["Sn", "1a", 0, 0, 0], ["O", "2d", "1/3", "2/3", 0.8191], ["O", "6g", 0.0828, 0.2266, 0.7585], ["O", "6g", 0.147, 0.6886, 0.3049]], "relaxed_in": "r²SCAN", "starting_structure": "a measured one from the Crystallography Open Database"}, "values": {"band_gap_eV": 5.81, "gap_type": "indirect, but nearly direct", "valence_top_at": "A", "conduction_bottom_at": "Γ", "least_direct_gap_eV": 5.88, "least_direct_gap_at": "Γ", "numerical_error_eV": 0.08, "quasiparticle_weight_at_valence_top": 0.77, "quasiparticle_weight_at_conduction_bottom": 0.84, "gap_between_the_same_states_in_r²SCAN_eV": 4.12, "gap_between_the_same_states_with_bare_exchange_eV": 13.5, "band_gap_with_spin_orbit_eV": 5.79, "gap_type_with_spin_orbit": "indirect", "least_direct_gap_with_spin_orbit_eV": 5.88}, "measured": ["Measured: band gap 4.6 eV (UV-vis absorption edge).", "Measured: band gap 4.6 eV (langasite family)."], "ground_state": {"method": "r²SCAN", "program": "dft", "energy_above_hull_meV_per_atom": 0, "band_gap_eV": 4.12, "band_gap_with_spin_orbit_eV": 4.11, "magnetic_order": "none"}, "notes_on_the_results": {"notes": ["On 18 k-points, with the screening and the empty bands cut off at 100 eV, G₀W₀'s gap is an unconverged 5.41 eV. Extrapolating the mesh, from 9 and 18 points, changes that by 0.00 eV. Extrapolating the basis, by runs with harder PAW files and cutoffs of up to 260 eV on a coarser mesh, and by a remainder that is fitted to higher cutoffs in small cells, changes it by +0.40 eV. The numerical error is about ±0.08 eV, mostly from the basis.", "Spin–orbit coupling changes r²SCAN's gap by under 0.02 eV."]}, "run_times": {"this_property": ["G₀W₀@r²SCAN quasiparticle energies with their ground state, 4 runs (23 atoms): from 18 s (2 k-points, 795 bands, 100 eV screening cutoff) to 1.7 min (2 k-points, 1,599 bands, 165 eV screening cutoff) on 4 vCPUs (AMD EPYC), summing to 3.8 min.", "G₀W₀@r²SCAN quasiparticle energies with their ground state, 2 runs (23 atoms): 41 s (18 k-points, 795 bands, 100 eV screening cutoff) and 77 s (2 k-points, 3,043 bands, 260 eV screening cutoff) on 16 vCPUs (AMD EPYC).", "r²SCAN single point with band energies (23 atoms, 36 k-points, bands at 5 k-points): 20 s on 4 vCPUs (AMD EPYC).", "r²SCAN+SOC single point with band energies (23 atoms, 36 k-points, with a search for the band edges over many further k-points): 37 s on 16 vCPUs (AMD EPYC).", "r²SCAN single point with band energies (23 atoms, 36 k-points, bands at 1 k-point): 15 s on 4 vCPUs (AMD EPYC).", "Together these used 59 vCPU-minutes."]}}